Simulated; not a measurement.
{"formula": "GeO", "space_group": "Pbcm", "property": "refractive index and optical absorption", "method": {"name": "r²SCAN+rVV10 by independent particles, moved to HSE06's gap, without excitons, local fields, phonons or spin–orbit coupling", "program": "dft", "known_error": "In our tests on 54 crystals with direct gaps over 1.2 eV, it missed the refractive index measured below the gap by 3% on average, while Abbe numbers were about a quarter too high, and absorption near the edge was often only half the measured."}, "notes": ["Local fields would lower the index and the absorption most for light polarised perpendicular to its layers. In our tests on four layered semiconductors, that index less the one within the layers was 0.2 to 0.6 too high, so a large birefringence may be half the real one, and a small one many times too small or of the wrong sign.", "The onsets share the error of HSE06's gap. In our tests on 31 oxides and halides of Zn, Cd, Ga, In, Ge, Sn or Sb, HSE06's gap was nearly always narrower than the measured one, by 0.55 eV on average.", "Coordinates of k are in the reciprocal axes of the conventional cell.", "The remaining notes are on the crystal's structure and ground state.", "The gap in r²SCAN+rVV10 is typically 20 to 30% too narrow, by our tests."], "caution": "The crystal's structure or ground state is in some doubt; see the notes after the results.", "structure": {"cell": {"a": 5.424, "b": 5.008, "c": 4.371}, "sites": [["Ge", "4d", 0.2164, 0.0269, 0.25], ["O", "4d", 0.1161, 0.3957, 0.25]], "relaxed_in": "r²SCAN+rVV10", "starting_structure": "a guess, made by putting other elements into another crystal's structure, and relaxing or resizing it with learned potentials"}, "values": {"refractive_index_at_long_wavelengths": 2.32, "electronic_permittivity": 5.37, "refractive_index_at_589_nm": 2.43, "refractive_index_at_589_nm_by_polarisation": {"along a": 2.34, "along b": 2.41, "along c": 2.55}, "birefringence_at_long_wavelengths": 0.183, "birefringence_at_589_nm": 0.211, "abbe_number": 15, "onset_of_direct_absorption_at_1_per_μm_eV": 3.64, "onset_above_band_gap_eV": 0.55, "onset_of_direct_absorption_at_10_per_μm_eV": 4.05, "direct_absorption_at_589_nm_per_μm": 0, "efficiency_of_an_ideal_solar_cell_0.5_μm_thick_by_direct_absorption_percent": 0.6}, "measured": ["Measured on GeO (amorphous): refractive index 1.78."], "ground_state": {"method": "r²SCAN+rVV10", "program": "dft", "energy_above_hull_meV_per_atom": 278, "magnetic_order": "none"}, "notes_on_the_results": {"notes": ["Every transition is moved up by 0.62 eV, which makes the least direct gap 3.63 eV, as in HSE06. The band gap in HSE06 is 3.09 eV, and without phonons nothing is absorbed between the two.", "The transition across r²SCAN+rVV10's least direct gap, at a point near k = (0.16, 0, 0), is allowed: its Kane energy 2|p|²/m is 1.10 eV, as a mean over polarisations (3.3 along a, 0.00 along b and 0.00 along c).", "Some polarisation reaches 1 per μm at 3.63 eV, and at 3.97 eV all of them do, a spread of 0.34 eV. By axis, it is first reached at 3.63 eV along a, 3.77 eV along b and 3.97 eV along c.", "Up to 11 eV, the mean ε₂, smoothed, has peaks of 9.1 at 4.9 eV and 6.0 at 7.7 eV.", "Sunlight (AM1.5G) offers 1.4 mA/cm² above the band gap of 3.09 eV, of which a film 500 nm thick on a mirror, with no reflection at its front, absorbs 0.2 by direct transitions. With only the radiative loss of a perfect absorber with that gap, a film's efficiency would be 0.6%. With so indirect a gap a real film also absorbs with a phonon's help, as silicon does, and could be far more efficient.", "The remaining notes are on the crystal's structure and ground state.", "Another structure of this formula, one built by analogy with a form of PbO, in space group Pca2_1, lies 108 meV per atom below the crystal."]}, "run_times": {"this_property": ["HSE06 single point with band energies (8 atoms, 108 k-points, bands at 8 k-points): 12 s on 16 vCPUs (AMD EPYC).", "r²SCAN+rVV10 single point with independent-particle optics, 2 runs (8 atoms, 150 k-points): 8 s (1 k-point for the optics, 14 empty bands) and 2.5 min (26 empty bands) on 4 vCPUs (AMD EPYC).", "Together these used 14 vCPU-minutes."]}}